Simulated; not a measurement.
{"formula": "Cu3As4O6F6", "space_group": "Cm", "property": "band gap", "method": {"name": "HSE06, without phonons or spin–orbit coupling", "program": "dft", "known_error": "In our tests on nine magnetic oxides of copper, HSE06's gap was always wider than the measured one, by 1.4 eV on average."}, "notes": ["Whether the gap is direct is judged in the zone of the magnetic cell, which is twice as large as the crystal's primitive cell and folds its bands.", "Excitations within a partly filled d shell can absorb light far below this gap.", "The remaining notes are on the crystal's structure and ground state.", "r²SCAN binds monovalent Cu in oxides too weakly against divalent Cu and the metal, by about 0.1 eV for each Cu atom in our test against measurement. So it makes Cu₂O unstable against CuO and Cu, though the real one is stable.", "r²SCAN can choose the wrong magnetic order, or give one to a crystal that really has none."], "caution": "The crystal's structure or ground state is in some doubt; see the notes after the results.", "values": {"band_gap_eV": 3.44, "gap_type": "indirect, but nearly direct", "least_direct_gap_eV": 3.46, "sizes_of_the_largest_moments_within_atomic_spheres_μB": {"Cu": 0.83}}, "structure": {"cell": {"a": 8.225, "b": 11.022, "c": 6.768, "beta": 126.5}, "sites": [["Cu", "2a", 0, 0, 0], ["Cu", "4b", 0.2471, 0.2483, 0.4896], ["As", "2a", 0.1989, 0, 0.7156], ["As", "2a", 0.5403, 0, 0.323], ["As", "4b", 0.1352, 0.3491, 0.9697], ["O", "2a", 0.2944, 0, 0.0342], ["O", "2a", 0.6965, 0, 0.9366], ["O", "4b", 0.1483, 0.3775, 0.246], ["O", "4b", 0.3593, 0.1275, 0.7515], ["F", "4b", 0.0676, 0.1229, 0.2347], ["F", "4b", 0.4204, 0.3773, 0.7562], ["F", "4b", 0.4999, 0.2099, 0.496]], "relaxed_in": "r²SCAN", "starting_structure": "a calculated one from the Alexandria database"}, "ground_state": {"method": "r²SCAN", "program": "dft", "energy_above_hull_meV_per_atom": 48, "band_gap_eV": 0.43, "magnetic_order": "antiferromagnetic"}, "notes_on_the_results": {"notes": ["The remaining notes are on the crystal's structure and ground state.", "The crystal's relaxation began in space group I-43m with 19 atoms in the primitive cell, and didn't keep that symmetry.", "Against the structure on which the magnetic orders were first compared, the lowest one's relaxation strains the crystal by up to 3.6% and shifts atoms by up to 0.45 Å."]}, "run_times": {"this_property": ["HSE06 single point with band energies (38 atoms, 18 k-points, bands at 5 k-points, spin-polarised): 1.7 min on 32 vCPUs (Intel Xeon)."]}}